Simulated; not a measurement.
{"formula": "Li2WO3(TeO3)", "space_group": "P2_1/c", "property": "relaxed structure and ground state", "method": {"name": "optB86b-vdW", "program": "VASP 6.6.1", "in_general": "The crystal is relaxed with density functional theory in VASP, a plane-wave PAW code, using optB86b-vdW, a nonlocal van der Waals functional, with spin. DFT starts from a learned potential's guess (PET-MAD or PET-OMat) where that lies near the starting structure, and from the starting structure too where the guess goes far. A few collinear magnetic orders are tried wherever a moment survives, and the relaxation keeps the starting symmetry unless such an order lowers it. All this is at 0 K, for perfectly ordered crystals, without zero-point energy, spin–orbit coupling or a Hubbard U. VASP gives the energies, forces and stresses, and our own optimiser moves the atoms and the cell, with the stress corrected for the finite cutoff."}, "values": {"volume_Å3_per_atom": 12.14, "density_g_per_cm3": 5.76, "formation_energy_eV_per_atom": -2.012, "band_gap_eV": 3.43, "least_direct_gap_eV": 3.46, "magnetic_order": "none"}, "structure": {"cell": {"a": 5.38, "b": 12.96, "c": 8.517, "beta": 125.15}, "sites": [["Li", "4e", 0.0447, 0.0691, 0.2379], ["Li", "4e", 0.2645, 0.149, 0.0217], ["W", "4e", 0.4759, 0.0935, 0.7573], ["Te", "4e", 0.1843, 0.7021, 0.9338], ["O", "4e", 0.1424, 0.056, 0.7495], ["O", "4e", 0.1864, 0.6933, 0.7034], ["O", "4e", 0.2259, 0.2486, 0.6939], ["O", "4e", 0.3076, 0.0224, 0.1591], ["O", "4e", 0.3273, 0.0957, 0.5085], ["O", "4e", 0.3323, 0.6554, 0.4665]], "relaxed_in": "optB86b-vdW", "starting_structure": "a measured one from the Crystallography Open Database", "before_relaxation": {"space_group": "P2_1/c", "cell": {"a": 5.395, "b": 12.944, "c": 8.527, "beta": 124.87}, "sites": [["Li", "4e", 0.043, 0.068, 0.2361], ["Li", "4e", 0.265, 0.146, 0.0212], ["W", "4e", 0.4721, 0.0929, 0.7549], ["Te", "4e", 0.1828, 0.7042, 0.9321], ["O", "4e", 0.1566, 0.0557, 0.7604], ["O", "4e", 0.1961, 0.6929, 0.7114], ["O", "4e", 0.2197, 0.2482, 0.6932], ["O", "4e", 0.3086, 0.0201, 0.1636], ["O", "4e", 0.3123, 0.0929, 0.5081], ["O", "4e", 0.331, 0.6574, 0.4691]]}}, "measured": ["Measured at 293 K: a = 5.395 Å, b = 12.944 Å, c = 8.527 Å and β = 124.87° (Nguyen and Halasyamani, Inorganic Chemistry, 2012; COD 4330276). The relaxed volume is 0.6% smaller. In the measured cell, the relaxed fractional coordinates put every atom within 0.09 Å of its measured place."], "notes_on_the_results": {"notes": ["Relaxed Li₂WO₃(TeO₃): space group P2_1/c, 40 atoms in the primitive cell, 12.14 Å³ per atom, 5.76 g/cm³", "Neighbours: Li1 has 5 O (4 at 1.93 to 2.08 and 1 at 2.66 Å) [1 more O at 3.01 Å]. Li2 has 5 O at 1.95 to 2.35 Å. W has 6 O (3 at 1.78 to 1.82 and 3 at 2.09 to 2.30 Å) [WO₆ octahedron, uneven bonds, angles 76 to 103°]. Te has 4 O (1 at 1.91, 2 at 1.97 and 1 at 2.44 Å) [TeO₃ trigonal pyramid]. O1 has 1 W at 1.82 Å, 2 Li at 1.94 and 2.35 Å and 1 Te at 2.44 Å. O2 has 1 Te at 1.97 Å, 1 W at 2.09 Å and 1 Li at 2.13 Å. O3 has 1 Te at 1.91 Å, 2 Li at 2.08 and 2.66 Å and 1 W at 2.30 Å. O4 has 1 W at 1.78 Å and 2 Li at 1.95 and 1.98 Å. O5 has 1 W at 1.78 Å and 1 Li at 1.93 Å. O6 has 1 Te at 1.97 Å, 2 Li at 2.08 and 2.11 Å and 1 W at 2.11 Å. The shortest Li–Li distance is 2.89 Å and Li–W 3.14 Å.", "Formation energy: −2.012 eV per atom, from bcc Li (space group Im-3m), bcc W (space group Im-3m), trigonal Te (space group P3_121) and O₂ molecules.", "Magnetism: no moments survive from a start with parallel spins.", "Band gap (optB86b-vdW): 3.43 eV, indirect, from Γ to a point near k = (0, 0, 0.33). The least direct gap is 3.46 eV, at Γ. Here k is in the reciprocal axes of the conventional cell."]}, "run_times": {"this_calculation": ["The learned potential PET-MAD, first guess at the structure, which DFT may not use (40 atoms): 13 s on 4 vCPUs (Intel Xeon).", "VASP, optB86b-vdW single point, 2 runs (40 atoms): 4.0 min (12 k-points, spin-polarised, light settings) and 6.8 min (48 k-points) on 32 vCPUs.", "The learned potential PET-OMat, finite-difference Hessian to precondition DFT's relaxation (40 atoms): 15 s on 4 vCPUs (Intel Xeon).", "VASP, optB86b-vdW relaxation (40 atoms, 12 k-points, 5 steps): 7.9 min on 32 vCPUs (Intel Xeon).", "VASP, optB86b-vdW single point with band energies (40 atoms, 20 k-points, bands at 103 k-points): 10 min on 32 vCPUs (Intel Xeon).", "Together these used 15 vCPU-hours."]}}